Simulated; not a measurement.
{"material": "amorphous Hf₄₅Ba₂₉Al₁₉Ta₇ oxide", "family": "amorphous high-κ oxides", "design": {"base": "Hf", "second": "Ba", "second_percent": 29, "third": "Ta", "third_percent": 7, "fourth": "Al", "fourth_percent": 19, "nitrogen": 0}, "nominal_atomic_percent": {"Al": 7.17, "Ba": 10.94, "Hf": 16.98, "O": 62.26, "Ta": 2.64}, "method": "One cell of this glass, which learned potentials quenched from the melt and DFT then relaxed. One cell's values scatter about the glass's. Springs kept the hot anions from pairing. So fast a quench leaves more disorder than a real glass has, and the composition may really crystallise or unmix. VASP then calculated the cells in r²SCAN+rVV10 at one k-point, without spin. A cell counts as relaxed if no force is over 0.15 eV/Å. A learned potential proposes how the ions follow a strain or a field, and directions in which it slides are pinned. That can leave one cell's modulus a fifth too high. The moduli are Voigt's averages, an upper bound. Neighbours are counted within 1.32 times the cation's usual distance to its three nearest anions, and their means are over the cations. The mean bond length averages each kind of bond's median. The formation energy is from the elements' crystals and molecules, whose runs had their own cutoff and k-meshes, with no correction. The electrons' responses are plain r²SCAN's. The spectrum is of independent electrons on a finer mesh, with the empty bands raised by HSE06's shift. Tauc's line is fitted where α is 30,000 to 200,000 per cm, and no gap is given where it ends well below the cells' lowest transitions. The index is at 633 nm, from ε∞ in a finite field, with that spectrum's dispersion.", "check_against_measurements": {"summary": "Against measurements on dense films and bulk glasses of oxides and oxynitrides, this method's mean error, and its root-mean-square error in a change, were: density 1% low and 5% (45 cases); Young's modulus 18% low and 21% (29 cases); index 1% high and 3% (34 cases); dielectric constant κ 3% low and 37% (76 cases); Tauc gap 13% low and 23% (31 cases, and 1 with no value). Over amorphous materials of all sorts, they were 1% high and 2% for 50 bond lengths, and 1% high and 13% for 53 coordination numbers. No formation energy or thermal conductivity was compared.", "properties": {"density": {"bar": "met", "least_change_taken_as_resolved": "12%"}, "Young's modulus": {"bar": "missed, with an error in a change of 21% (23% among films), against a bar of 11% and 64% for predicting no change", "least_change_taken_as_resolved": "26%"}, "refractive index": {"bar": "missed, with an error in a change of 4.1% among films, against a bar of 3.5% and 19% for predicting no change", "least_change_taken_as_resolved": "7%"}, "dielectric constant κ": {"bar": "missed, with an error in a change of 37% (45% among films), against a bar of 15% and 90% for predicting no change", "least_change_taken_as_resolved": "57%"}, "Tauc gap": {"bar": "missed, with an error in a change of 23%, against a bar of 9% and 39% for predicting no change", "least_change_taken_as_resolved": "26%"}, "mean bond length": {"bar": "missed, with an error in a change of 2.7% among films, against a bar of 2% and 22% for predicting no change", "least_change_taken_as_resolved": "4%"}, "mean coordination number": {"bar": "missed, with an error in a change of 13% (15% among films), against a bar of 10% and 69% for predicting no change", "least_change_taken_as_resolved": "17%"}}}, "atoms_in_the_cell": {"Al": 7, "Ba": 11, "Hf": 17, "O": 63, "Ta": 3}, "density_g_per_cm3": 6.896, "youngs_modulus_gpa": 95.077, "mean_coordination": 6.0, "mean_bond_length_angstrom": 2.275, "formation_energy_ev_per_atom": -3.471, "static_dielectric_constant": 15.317, "refractive_index": 1.907, "tauc_gap_ev": 5.233, "bulk_modulus_gpa": 75.333, "shear_modulus_gpa": 36.861, "electronic_dielectric_constant": 3.538, "hse06_gap_between_levels_at_gamma_ev": 4.779, "failures": [], "structure_from_the_learned_potential": {"cubic_cell_side_angstrom": 11.514, "positions_angstrom": {"Al": [[3.748, 1.639, 5.912], [4.467, 4.696, 9.593], [9.698, 10.127, 8.816], [5.673, 3.805, 5.031], [9.861, 7.496, 10.246], [3.53, 1.334, 9.084], [8.919, 9.98, 11.51]], "Ba": [[5.211, 11.05, 11.508], [0.136, 7.049, 2.062], [8.008, 5.349, 7.736], [0.771, 10.729, 11.394], [9.036, 4.859, 4.064], [9.24, 9.395, 5.517], [0.987, 11.462, 7.318], [7.271, 8.353, 2.424], [9.655, 2.09, 10.177], [0.945, 5.067, 10.241], [8.871, 1.774, 6.121]], "Hf": [[1.294, 0.126, 3.635], [5.059, 10.746, 7.511], [9.323, 0.531, 2.657], [6.134, 0.505, 3.773], [1.338, 3.426, 4.344], [4.626, 6.577, 0.665], [6.262, 2.515, 9.447], [2.603, 8.672, 5.482], [6.836, 7.923, 10.012], [4.096, 7.767, 8.486], [3.129, 3.712, 1.178], [5.841, 7.932, 5.858], [8.667, 5.568, 0.555], [3.767, 9.156, 2.634], [3.446, 5.891, 3.424], [11.08, 2.97, 1.723], [3.225, 5.066, 6.489]], "O": [[2.031, 5.494, 4.851], [2.648, 5.944, 1.57], [7.248, 9.393, 11.269], [4.835, 5.407, 4.942], [8.809, 10.378, 1.678], [6.09, 7.257, 7.785], [7.853, 2.403, 8.39], [4.38, 3.266, 6.156], [0.099, 4.475, 3.018], [3.378, 0.837, 7.414], [11.061, 3.262, 5.51], [0.727, 8.475, 6.366], [9.734, 11.067, 7.348], [10.583, 1.027, 1.088], [10.197, 5.749, 6.255], [10.571, 6.279, 11.403], [10.792, 3.805, 8.406], [4.942, 7.038, 10.179], [2.371, 7.872, 3.614], [10.225, 8.817, 11.388], [5.018, 4.668, 1.738], [5.725, 2.622, 3.642], [9.832, 3.873, 0.417], [9.432, 11.106, 10.251], [6.435, 9.734, 6.505], [4.498, 8.98, 4.664], [4.457, 2.212, 1.0], [6.179, 4.494, 9.418], [8.336, 6.49, 10.195], [5.279, 0.662, 9.081], [1.281, 3.282, 0.508], [7.574, 4.225, 1.733], [6.662, 6.774, 0.478], [4.024, 8.657, 0.733], [4.809, 7.264, 2.672], [2.314, 0.472, 9.908], [1.782, 3.628, 6.546], [11.438, 9.515, 8.815], [0.973, 1.965, 2.907], [10.852, 11.232, 3.836], [1.978, 10.504, 5.12], [4.093, 2.956, 9.328], [2.169, 10.489, 2.247], [2.171, 7.859, 9.256], [3.002, 3.843, 3.19], [7.262, 3.871, 5.669], [6.844, 2.367, 11.294], [5.218, 10.637, 2.666], [3.694, 7.192, 6.464], [3.707, 5.604, 8.361], [9.605, 2.448, 3.132], [9.111, 6.596, 2.151], [8.718, 8.672, 9.061], [2.319, 1.554, 4.898], [7.144, 1.249, 2.111], [5.167, 0.584, 5.596], [1.26, 5.957, 7.486], [7.473, 7.5, 4.961], [5.34, 9.402, 9.113], [3.48, 9.544, 7.311], [10.774, 6.881, 8.853], [7.957, 11.476, 4.305], [3.64, 4.956, 11.087]], "Ta": [[11.471, 4.573, 6.883], [6.221, 2.958, 1.626], [0.673, 7.83, 8.138]]}}, "structure_relaxed_by_dft": {"cubic_cell_side_angstrom": 11.481, "positions_angstrom": {"Al": [[3.74, 1.618, 5.88], [4.479, 4.706, 9.575], [9.66, 10.116, 8.822], [5.658, 3.796, 5.019], [9.83, 7.465, 10.187], [3.468, 1.369, 9.032], [8.923, 9.929, 0.051]], "Ba": [[5.299, 11.039, 0.043], [0.153, 7.026, 2.021], [8.007, 5.315, 7.725], [0.775, 10.705, 11.333], [9.002, 4.868, 4.04], [9.191, 9.346, 5.595], [0.939, 0.0, 7.261], [7.247, 8.309, 2.441], [9.653, 2.066, 10.11], [0.958, 5.026, 10.176], [8.867, 1.794, 6.094]], "Hf": [[1.306, 0.137, 3.611], [5.028, 10.717, 7.509], [9.303, 0.517, 2.674], [6.139, 0.484, 3.775], [1.325, 3.43, 4.322], [4.62, 6.538, 0.658], [6.223, 2.492, 9.427], [2.597, 8.651, 5.465], [6.813, 7.899, 9.982], [4.08, 7.735, 8.468], [3.106, 3.688, 1.188], [5.817, 7.884, 5.845], [8.642, 5.552, 0.532], [3.758, 9.13, 2.618], [3.434, 5.883, 3.423], [11.032, 2.956, 1.711], [3.21, 5.049, 6.481]], "O": [[2.004, 5.475, 4.844], [2.643, 5.904, 1.569], [7.26, 9.348, 11.267], [4.831, 5.404, 4.942], [8.839, 10.282, 1.743], [6.07, 7.219, 7.771], [7.807, 2.367, 8.361], [4.354, 3.252, 6.121], [0.091, 4.476, 2.986], [3.384, 0.8, 7.373], [11.002, 3.303, 5.468], [0.719, 8.482, 6.34], [9.693, 11.091, 7.377], [10.553, 1.004, 1.095], [10.178, 5.823, 6.187], [10.544, 6.237, 11.337], [10.683, 3.855, 8.338], [4.929, 6.976, 10.145], [2.362, 7.85, 3.599], [10.222, 8.769, 11.336], [5.012, 4.633, 1.74], [5.736, 2.607, 3.639], [9.791, 3.839, 0.386], [9.398, 11.066, 10.272], [6.41, 9.69, 6.5], [4.492, 8.934, 4.645], [4.436, 2.181, 1.002], [6.189, 4.478, 9.434], [8.314, 6.465, 10.135], [5.2, 0.647, 9.109], [1.266, 3.272, 0.497], [7.56, 4.206, 1.715], [6.658, 6.739, 0.471], [4.034, 8.618, 0.72], [4.8, 7.231, 2.656], [2.093, 0.638, 9.746], [1.753, 3.625, 6.542], [11.395, 9.51, 8.798], [0.986, 1.977, 2.879], [10.835, 11.236, 3.886], [2.017, 10.488, 5.084], [4.092, 2.974, 9.25], [2.177, 10.47, 2.212], [2.161, 7.836, 9.262], [3.01, 3.834, 3.201], [7.245, 3.864, 5.668], [6.828, 2.323, 11.273], [5.223, 10.582, 2.67], [3.676, 7.164, 6.447], [3.69, 5.591, 8.345], [9.572, 2.439, 3.133], [9.096, 6.58, 2.128], [8.686, 8.651, 9.013], [2.297, 1.561, 4.887], [7.138, 1.205, 2.11], [5.164, 0.572, 5.582], [1.271, 5.971, 7.449], [7.461, 7.441, 4.964], [5.331, 9.361, 9.106], [3.476, 9.496, 7.296], [10.737, 6.863, 8.797], [7.948, 11.423, 4.326], [3.631, 4.913, 11.063]], "Ta": [[11.426, 4.616, 6.833], [6.205, 2.938, 1.627], [0.674, 7.836, 8.117]]}}, "run_times": ["melt and quench on the learned potential PET-MAD-S 1.6 (with VASP's single points, to correct its pressure), 6 runs (100 to 101 atoms): 5,413 to 7,638 s each on 4 vCPUs (AMD EPYC, Intel Xeon).", "r²SCAN+rVV10 relaxation in VASP, 6 runs (100 to 101 atoms): 484 to 3,318 s each on 16 vCPUs (AMD EPYC, Intel Xeon).", "r²SCAN response to a field in VASP, 4 runs (100 to 101 atoms): 1,097 to 3,148 s each on 16 vCPUs (AMD EPYC, Intel Xeon).", "r²SCAN+rVV10 force constants in VASP, 4 runs (100 to 101 atoms): 679 to 946 s each on 16 vCPUs (AMD EPYC).", "r²SCAN+rVV10 elastic constants in VASP, 6 runs (100 to 101 atoms): 629 to 2,509 s each on 16 vCPUs (AMD EPYC).", "HSE06 levels in VASP, 4 runs (100 to 101 atoms): 142 to 418 s each on 16 vCPUs (AMD EPYC, Intel Xeon).", "r²SCAN optical spectrum in VASP, 4 runs (100 to 101 atoms): 549 to 1,081 s each on 16 vCPUs (AMD EPYC, Intel Xeon)."]}